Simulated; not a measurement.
{"step": "Al(N(CH3)2)2(EtCp)* → Al(N(CH3)2)2* + (EtCp)*", "abbreviations": {"EtCp": "ethylcyclopentadienyl, C7H9"}, "face": "IrAl(110)", "about": "Part of a network of reactions for the thermal atomic layer deposition of IrAl on itself. The slab was cut from the crystal at rev-vdW-DF2's lattice (a = 3.006 Å), and is 6.5 Å thick, with its lowest 50% of atoms held and Al and Ir outermost. In rev-vdW-DF2 it had the lowest surface energy, by only 1 to 3%, of 8 endings of 5 low-index faces that aren't polar, each in its smallest cell, at chemical potentials midway between those of the film's equilibria with its two neighbouring solids. In rev-vdW-DF2's tests of this slab with Cl, CO and an adatom, a finer k-mesh than the energies' moved an energy of adsorption by up to 0.04 eV (2.2%), a wider cell (where the site was the same) by 0.02 eV (1.0%), and more held layers by 0.08 eV (4.1%), where the percentages are of those energies' mean size.", "method": "Plane-wave PAW DFT in our DFT code. rev-vdW-DF2 made the structures and vibrations, from starts that learned potentials proposed, and r²SCAN+rVV10, optB88-vdW and RPBE are single points on those structures. optB88-vdW is close kin to rev-vdW-DF2, so their agreement shows little, and RPBE has no dispersion, so it binds large fragments too weakly. A star marks what is adsorbed. Each fragment is alone in its cell on a clean face, where a film that grows is crowded and rough. Energies are electronic, with no zero-point energy unless they say so. The slab is Al56Ir56, with its lowest 56 atoms held, in a cell of 1.79 nm² by 25 Å, with a dipole correction. Its k-mesh is 2×2 shifted for structures and 2×2 shifted for energies, which are extrapolated from a Gaussian smearing of 0.2 eV. Each energy had a search for lower electronic states. rev-vdW-DF2's also tested for a magnet, and the other methods have spin only where it found one. Wavenumbers are with the slab held still, so by the reduced mass the stretch of a bond to one of its atoms is too low, by up to about half where that atom is much the lighter. Reactants and products are each at their lowest found, and apart, from runs that aren't among those timed here. Free molecules and solids were relaxed in rev-vdW-DF2 too, in cells and meshes of their own, and each method has one cutoff for them and the slab. Atoms count as bonded within 1.22 times the sum of their covalent radii plus 0.1 Å, and hollows of different stacking aren't told apart.", "search": "The learned potential PET-MAD began 32 scans, and refined the lowest, which it also tried at 24 other places. Another learned potential climbed from 32 copies of the lowest tops. DFT tried 2 of the lowest paths, and a lower one may exist. Moves between sites and conformers are taken to be faster than the step. One calculator jumped between all these structures, which is the likely cause of any warning on its trajectory's energy.", "known_errors": ["Against 15 barriers of small molecules on Ru, Rh, Ir and NiAl, derived from measurements (three are those of functionals that match molecular beams, one of them RPBE), the mean absolute error was 0.41 eV (46% of the mean size) in rev-vdW-DF2, 0.50 (55%) in r²SCAN+rVV10, 0.35 (39%) in optB88-vdW and 0.16 (18%) in RPBE. On average rev-vdW-DF2 put the 7 from the gas 0.56 eV (77%) too low, the 5 splittings on the surface 0.29 eV (31%) too low and the 3 recombinations 0.28 eV (22%) too high. In rev-vdW-DF2, 29 differences between them of over 0.2 eV (0.87 on average) were 58% off, and 86% had the right sign. So rev-vdW-DF2 missed our pass mark (0.2 eV and 25%, with differences under 50% off and 85% right in sign). RPBE met it. Trends between faces are barely tested. No measured case had a halogen, a precursor or a large ligand, or was on Mo or a silicide.", "In all 26 whole reactions that were checked against tabulated enthalpies (of metal halides, carbonyls and RuO₄), all four methods put the way from the gaseous precursor to the film too far uphill, by a mean 1.6 to 1.9 eV a molecule (47% to 57% of the mean size). Their spread doesn't show this error, and how it's shared among the steps is unknown.", "A random 162 steps were searched again on PET-MAD alone, about three times as hard and from another seed. In rev-vdW-DF2 its top was over 0.1 eV lower (about 14% of a typical barrier) in 24, and that much higher in 11. Only 10 of the lower ones were converged saddles that lead to the products, and those were at most 0.5 eV lower.", "As a test of the program alone, VASP made r²SCAN+rVV10 single points on the same structures for 1099 steps of smaller fragments without spin. Its barriers differed from our DFT code's by a mean 0.004 eV (0.6% of their mean size), and by at most 0.03."], "outcome": "The top is a saddle that was converged on DFT's forces, with a negative curvature along its mode. DFT relaxations from its two sides gave the structures before and after it. Those could stop at 0.05 eV/Å, so either may be a shelf and no true minimum.", "top_above_the_reactants_eV": {"rev-vdW-DF2": 0.69, "r²SCAN+rVV10": 0.81, "optB88-vdW": 0.62, "RPBE": 0.6, "range": "0.21 eV, 31% of their mean size (0.19 eV without RPBE)"}, "top_above_the_free_molecule_eV": {"rev-vdW-DF2": -2.91, "r²SCAN+rVV10": -3.38, "optB88-vdW": -2.74, "RPBE": -0.4, "range": "2.98 eV, 126% of their mean size (0.64 eV without RPBE)", "signs": "agree"}, "reaction_energy_eV": {"rev-vdW-DF2": -0.61, "r²SCAN+rVV10": -0.39, "optB88-vdW": -0.76, "RPBE": -0.85, "range": "0.46 eV, 70% of their mean size (0.37 eV without RPBE)", "signs": "agree"}, "rates": {"about": "By transition-state theory, at kT/h over the highest in free energy of the top and the two sides, with no tunnelling, diffusion or count of equivalent paths. Where two fragments meet, a constant is per site, and is to be multiplied by both coverages. The adsorbate's atoms vibrate harmonically on a rigid slab, with imaginary modes and those under 50 cm⁻¹ raised to that, which understates the entropy of what is loosely bound.", "°C": [200, 300, 400], "forward": {"rev-vdW-DF2_zero_point_change_to_the_top_eV": -0.06, "rev-vdW-DF2_prefactor_over_the_top_at_300_°C_per_s": "3.6e+13", "log10_rate_constant_per_s": {"rev-vdW-DF2": [6.7, 8.0, 8.9], "r²SCAN+rVV10": [5.5, 7.0, 8.0], "optB88-vdW": [7.5, 8.6, 9.4], "RPBE": [7.7, 8.8, 9.5], "range": [2.2, 1.8, 1.5], "range_without_RPBE": [2.0, 1.6, 1.4]}}, "backward": {"rev-vdW-DF2_zero_point_change_to_the_top_eV": -0.07, "rev-vdW-DF2_prefactor_over_the_top_at_300_°C_per_s": "1.3e+13", "log10_rate_constant_per_s": {"rev-vdW-DF2": [-0.2, 2.2, 3.9], "r²SCAN+rVV10": [1.0, 3.1, 4.7], "optB88-vdW": [-1.0, 1.5, 3.3], "RPBE": [-1.7, 0.9, 2.7], "range": [2.7, 2.2, 2.0], "range_without_RPBE": [2.0, 1.6, 1.4]}}, "from_the_gas": {"about": "Of an ideal gas that is trapped at every collision, and then either leaves or takes this step, on 15 sites a nm².", "collisions_per_site_and_s_at_10_Pa": [5600.0, 5100.0, 4700.0], "log10_chance_per_collision": {"rev-vdW-DF2": [0.0, 0.0, 0.0], "r²SCAN+rVV10": [0.0, 0.0, 0.0], "optB88-vdW": [0.0, 0.0, 0.0], "RPBE": [-3.7, -4.4, -4.8], "range": [3.7, 4.4, 4.8], "range_without_RPBE": [0.0, 0.0, 0.0]}}}, "in_rev-vdW-DF2": {"apart": {"Al(N(CH3)2)2(EtCp)*": "Al to 1 Al and 2 Ir; C to 1 Ir (×4); C to 1 Al; N to 1 Ir", "Al(N(CH3)2)2*": "Al to 2 Al and 2 Ir; N to 1 Al (×2)", "(EtCp)*": "C to 1 Ir (×3)"}, "along_the_path": {"before": {"eV_against_the_top_on_the_structures_mesh": -0.7, "parting_Al1–C12_Å": 2.18, "bonded": "Al to 1 Al and 2 Ir; C to 1 Ir (×4); C to 1 Al; N to 1 Ir"}, "top": {"eV_against_the_top_on_the_structures_mesh": 0.0, "parting_Al1–C12_Å": 3.07, "bonded": "Al to 2 Al and 2 Ir; C to 1 Ir (×3); C to 1 Al; N to 1 Ir"}, "after": {"eV_against_the_top_on_the_structures_mesh": -0.6, "parting_Al1–C12_Å": 3.73, "bonded": "Al to 1 Al and 2 Ir; C to 1 Ir (×3); N to 1 Ir"}}, "at_the_top": {"bonds_to_the_slab_Å": {"Al1–Ir(s)": [2.4, 2.94], "Al1–Al(s)": [2.96, 3.15], "C10–Ir(s)": [2.3], "C12–Al(s)": [2.24], "C14–Ir(s)": [2.23], "C16–Ir(s)": [2.39], "N31–Ir(s)": [2.29]}, "own_bonds_Å": {"C2–C6": 1.53, "C6–C9": 1.49, "C9–C10": 1.43, "C10–C12": 1.48, "C12–C14": 1.48, "C9–C16": 1.45, "C14–C16": 1.45, "Al1–N22": 1.8, "C18–N22": 1.45, "N22–C23": 1.46, "Al1–N31": 1.95, "C27–N31": 1.48, "N31–C32": 1.48}, "bader_charge_e": 0.17, "bader_charges_e": {"Al1": 2.18, "C2": 0.03, "C6": 0.01, "C9": -0.08, "C10": -0.11, "C12": -0.4, "C14": -0.12, "C16": -0.12, "C18": 0.36, "N22": -1.41, "C23": 0.34, "C27": 0.31, "N31": -1.22, "C32": 0.28}, "work_function_eV": {"clean": 5.18, "with_it": 4.18}, "d_band_centre_of_the_bonded_atoms_when_clean_eV": -1.7, "largest_move_of_a_slab_atom_Å": 0.18, "wavenumbers_cm-1": "133i 44 63 65 73 89 93 105 119 125 161 176 184 197 201 209 223 230 244 258 271 285 291 303 330 337 373 404 418 462 515 534 554 604 634 699 739 783 808 833 870 895 907 929 968 971 979 998 1028 1043 1047 1051 1064 1079 1095 1123 1125 1149 1151 1190 1196 1219 1240 1253 1276 1294 1329 1362 1370 1383 1391 1399 1410 1413 1417 1420 1428 1434 1438 1440 1446 1446 1450 1467 2461 2844 2851 2862 2879 2885 2889 2924 2931 2939 2944 2957 2973 2976 2994 3013 3019 3029 3070 3091 3097", "structure_Å": "Al1 0.00 0.00 2.04; C2 5.94 -3.87 3.61; H3 6.76 -4.53 3.93; H4 6.39 -3.08 2.99; H5 5.51 -3.39 4.50; C6 4.89 -4.66 2.84; H7 5.43 -5.15 1.96; H8 4.52 -5.53 3.42; C9 3.73 -3.87 2.35; C10 3.71 -2.46 2.14; H11 4.46 -1.80 2.58; C12 2.30 -2.03 1.98; H13 1.99 -1.22 2.65; C14 1.49 -3.27 1.97; H15 0.48 -3.27 2.39; C16 2.40 -4.38 2.14; H17 2.09 -5.37 2.48; C18 0.07 -0.39 4.92; H19 0.90 0.33 4.84; H20 0.47 -1.31 5.38; H21 -0.67 0.03 5.63; N22 -0.54 -0.65 3.63; C23 -1.66 -1.57 3.74; H24 -2.12 -1.75 2.76; H25 -1.34 -2.55 4.15; H26 -2.44 -1.17 4.41; C27 2.71 1.22 2.87; H28 3.24 0.33 2.52; H29 2.60 1.16 3.97; H30 3.33 2.10 2.63; N31 1.39 1.35 2.21; C32 0.77 2.56 2.80; H33 0.69 2.45 3.89; H34 1.38 3.46 2.59; H35 -0.24 2.74 2.39; Al(s) -0.93 2.10 -0.12; Al(s) 1.60 -1.37 -0.04; Ir(s) 1.61 1.28 -0.07; Ir(s) -0.83 -0.50 -0.16; Ir(s) 4.09 -2.28 -0.13; Ir(s) 1.63 -4.08 -0.10"}}, "notes": ["Whatever has over nine atoms other than H is in a wider cell than the rest. Each energy is taken against its own cell's clean slab.", "No barrier was sought between the gas and its adsorbed state."], "doubts": ["Some of these results are doubtful; see the notes after them."], "notes_on_the_results": {"doubts": ["Al(N(CH3)2)2(EtCp)* has a ring that lies on the slab, and holds its Al by only one carbon, so it's well on the way to splitting."]}, "run_times": ["a search for a fragment's poses with the learned potential PET-MAD (147 atoms): 3,799 s on 16 vCPUs (Intel Xeon).", "a search for a step's saddles with the learned potential PET-MAD (147 atoms): 2,161 s on 16 vCPUs (AMD EPYC).", "rev-vdW-DF2 search for a saddle and its ends in our DFT code, with the learned potential PET-MAD choosing the steps (147 atoms): 1,411 s on 16 vCPUs (AMD EPYC).", "rev-vdW-DF2 relaxation of a slab in our DFT code (112 atoms): 81 s on 16 vCPUs (AMD EPYC).", "rev-vdW-DF2 single point on a slab in our DFT code, with a search for lower electronic states, 3 runs (112 to 147 atoms): 57 to 645 s each on 16 vCPUs (AMD EPYC, Intel Xeon).", "r²SCAN+rVV10 single point on a slab in our DFT code, with a search for lower electronic states, 2 runs (112 to 147 atoms): 245 to 766 s each on 16 vCPUs (AMD EPYC, Intel Xeon).", "optB88-vdW single point on a slab in our DFT code, with a search for lower electronic states, 2 runs (112 to 147 atoms): 61 to 75 s each on 16 vCPUs (AMD EPYC).", "RPBE single point on a slab in our DFT code, with a search for lower electronic states, 2 runs (112 to 147 atoms): 50 to 59 s each on 16 vCPUs (AMD EPYC).", "searches for saddles and their ends with a learned potential, and not DFT (147 atoms): 36 s on one shared H100.", "rev-vdW-DF2 force constants of an adsorbate by finite differences in our DFT code, 6 runs (147 atoms): 831 to 2,223 s each on 16 vCPUs (AMD EPYC, Intel Xeon)."]}